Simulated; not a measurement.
{"capacitor": "A film of wurtzite ZnO (0001), 8 cation planes thick, at the polar bulk's lattice, between Mo-ended MoN(0001) electrodes", "model": "It's a periodic stack at 0 K, which starts as one domain with abrupt, coherent interfaces, though the search may move their outermost anions. One slab of the electrode joins the film's top to the next image's bottom, which shorts the capacitor. The cell's area is 27.1 Å², each plane has 3 of the film's cations, and the electrodes are strained onto it. Unless a change is named, the film starts stoichiometric, in whole bilayers. Polarisation is counted from the flat, layered form's, so it points to the metal-polar face.", "method": "Plane-wave PAW DFT in VASP 6.6.1 at 520 eV, with 6 irreducible k-points, Gaussian smearing of 0.15 eV and no spin. For each face the learned potential PET-MAD proposed structures, from a basin-hopping search of the registry and the outermost atoms' places, at one orientation of the electrode. Where it found several low ones, they were ranked by three DFT steps each, in a film of 6 cation planes whose middle was held as in the bulk. The whole stack's atoms and its third cell vector were then relaxed in r²SCAN+rVV10, with PET-MAD proposing the steps. Every other method is a single point on that structure. A barrier is the distance from the Fermi level to the film's band edge, extrapolated to its outermost cations along the straight line of the electrostatic potential at its middle's atoms, whose slope is the field. In a polar (001) fluorite that line is fitted with a tail from each face, which falls to 31% a plane, so its field is the one that the middle would have without the faces' distortions. r²SCAN+rVV10's edges are those of a crystal that repeats the film's middle, on a Γ-centred mesh and without spin–orbit coupling. Each other method's edges are those, moved by its difference from r²SCAN+rVV10 in the bulk. r²SCAN+rVV10, PBEsol, LDA and RPBE, whose gaps are too small, are each self-consistent in the whole stack. The values with HSE06's edges keep r²SCAN+rVV10's potential and Fermi level in the stack. The polarisation is the Berry phase of the crystal that repeats the middle, and the displacement field adds the electrons' response to the film's field, by PBEsol's optical permittivity. A layer's offset is null where it lacks a fifth or more of the bulk's anions. A contact is a pair within 1.2 times the sum of its covalent radii, and isn't a bond where anions lie between two metals.", "known_errors": "These ideal interfaces miss our marks against measured ones, which are rough, oxidised and full of defects. Our 52 barriers with HSE06's edges are a mean of 0.6 eV (28%) off, counting three that we couldn't calculate as wholly wrong, and their changes between electrodes 0.47 eV (94%), with 71% of signs right. In GaN the Fermi level always came out too near the valence band, by up to 1.2 eV. In our own tests, HSE06 in the whole stack differed from its edges alone by a mean of 0.15 eV, and by up to 0.7 (25%). An electrode twice as thick moved two stacks' barriers by up to 0.07 eV (3%), and Quantum ESPRESSO matched VASP's PBEsol barriers to a mean of 0.01 eV (under 1%). The barriers' changes on switching also miss our mark. Eight are a mean of 0.7 eV (130%) from measured ones, which is worse than guessing no change. SrRuO₃'s screening length on BaTiO₃ is 2.1 and 3.4 times two measured ones. An electrode twice as thick moved two stacks' changes by 0.05 eV (14 and 10%). Faces of nearly the same energy can have very different barriers, and the search can miss a lower one. Between HfO₂, Hf₀.₅Zr₀.₅O₂ and ZrO₂ on one electrode, beyond the usual shift between those films, 30% of the barriers differed by over 0.25 eV (14% of their mean), and the worst by 2.5 eV, which can reverse the change on switching. So such a difference may come from the face that was found, and not from the film or electrode.", "numerical_checks": "The relaxation took 9 DFT points, and left a largest force of 0.019 eV/Å. A single point with spin ended with no moment over 0.05 µB. A finer k-mesh moves PBEsol's barriers by up to 0.040 eV (5.7% of its gap), and the voltage across the film from -0.258 to -0.283 V (by 10%).", "doubts": ["Some of these results are doubtful; see the notes after them."], "the_film's_bulk": {"lattice": "stress-free", "atoms_in_its_cell": 4, "that_cell's_r²SCAN+rVV10_edges_A": [3.227, 3.227, 5.199], "angles_deg": [90.0, 90.0, 120.0], "gaps_eV": {"r²SCAN+rVV10": 1.19, "PBEsol": 0.71, "LDA": 0.76, "RPBE": 0.91, "HSE06": 2.55}, "the_polar_phase's_r²SCAN+rVV10_polarisation_across_the_film_uC_per_cm2": 85.2, "its_PBEsol_optical_permittivity": 4.97}, "the_electrodes": {"crystal": "NiAs-type MoN", "face": "Mo-ended MoN(0001)", "r²SCAN+rVV10_bulk_a_b_c_A": [2.852, 2.852, 5.681], "principal_strains_to_fit_the_film_percent": [-2.0, -2.0], "atomic_planes": 9, "atoms_in_its_first_plane": {"Mo": 4}}, "on_switching": {"about": "The downward state is the upward one inverted. Each polarity has its own lowest interfaces, so these include any change in their bonding or registry, which a real electrode may not follow. The effective screening length is ε₀ times the barrier's change over the displacement field's, and is negative where that bonding outweighs the imperfect screening.", "either_electrode": {"electron_barrier_with_the_polarisation_pointing_away_less_towards_it_eV": {"r²SCAN+rVV10": 0.23, "PBEsol": 0.26, "LDA": 0.25, "RPBE": 0.28, "the_methods_agree_in_sign": "yes", "PBEsol_on_a_finer_k-mesh": 0.28}, "r²SCAN+rVV10_effective_screening_length_A": 0.012}}, "polarised_upwards": {"outcome": "It stays polar, with 99% of the bulk's polarisation across its middle.", "between_the_outermost_cation_planes_A": 18.74, "barriers_at_the_bottom_and_top_eV": {"HSE06's edges on r²SCAN+rVV10's line-up": {"for_electrons": [-0.35, -0.58], "for_holes": [2.9, 3.13]}, "r²SCAN+rVV10": {"for_electrons": [-0.8, -1.03], "for_holes": [1.98, 2.21]}, "PBEsol": {"for_electrons": [-0.9, -1.16], "for_holes": [1.61, 1.86]}, "LDA": {"for_electrons": [-0.89, -1.14], "for_holes": [1.64, 1.89]}, "RPBE": {"for_electrons": [-0.81, -1.09], "for_holes": [1.72, 2.0]}, "PBEsol_on_a_finer_k-mesh": {"for_electrons": [-0.92, -1.2], "for_holes": [1.62, 1.9]}}, "upward_field_in_the_film_MV_per_cm": {"r²SCAN+rVV10": -1.2, "PBEsol": -1.4, "LDA": -1.3, "RPBE": -1.5}, "r²SCAN+rVV10_in_the_middle": {"upward_polarisation_of_its_structure_at_no_field_uC_per_cm2": 84.6, "upward_displacement_field_uC_per_cm2": 84.0, "strain_across_the_film_percent": 0.1}, "r²SCAN+rVV10_cation_planes_from_the_bottom": {"height_A": [0.0, 2.57, 5.17, 7.77, 10.37, 12.96, 15.51, 18.74], "cations'_offset_above_their_layer's_anions_A": [1.28, 0.67, 0.64, 0.63, 0.62, 0.6, 0.55, 0.54], "that_offset_in_the_bulk_A": [0.63, 0.63, 0.63, 0.63, 0.63, 0.63, 0.63, 0.63], "states_at_the_Fermi_level_per_eV_and_cation": [0.048, 0.0051, 0.0015, 0.0036, 0.0074, 0.011, 0.017, 0.049], "cations'_mean_Bader_charge_e": [0.82, 1.24, 1.26, 1.26, 1.26, 1.25, 1.25, 0.6]}, "r²SCAN+rVV10_interfaces": {"bottom": {"outermost_cations_to_the_electrode's_first_plane_A": 2.75, "that_plane's_buckling_A": 0.08, "outermost_non-metals'_heights_beyond_those_cations_A": {"O": [1.13, 1.23, 1.48]}, "contacts_from_the_film_to_the_electrode": [{"pair": "O–Mo", "per_nm2": 33.3, "shortest_and_mean_A": [2.1, 2.18]}, {"pair": "Zn–Mo", "per_nm2": 18.5, "shortest_and_mean_A": [2.77, 3.02]}], "this_face_has_reacted": "The electrode took 3 of the film's O in each cell, against 3 of its cations in a plane.", "Bader_charge_of_the_electrode's_nearer_half_e_per_nm2": 7.64, "outermost_non-metals'_mean_Bader_charges_e": {"O": -1.18}, "search": "PET-MAD relaxed 192 structures, and DFT tried 4. In J/m² over the chosen one they had 0.00, 0.47, 0.16, 0.09 in r²SCAN+rVV10, roughly, and 0.00, 0.11, 0.15, 0.26 on PET-MAD."}, "top": {"outermost_cations_to_the_electrode's_first_plane_A": 2.23, "that_plane's_buckling_A": 0.04, "outermost_non-metals'_heights_beyond_those_cations_A": {"O": [-1.2, -1.13, 0.7]}, "contacts_from_the_film_to_the_electrode": [{"pair": "O–Mo", "per_nm2": 11.1, "shortest_and_mean_A": [2.15, 2.15]}, {"pair": "Zn–Mo", "per_nm2": 33.3, "shortest_and_mean_A": [2.75, 2.78]}], "the_film_is_reconstructed_here": "Its last bilayer has flipped over, with O outside its cations, and its outermost cations lie up to 1.1 Å from the bulk's sites.", "this_face_has_reacted": "The electrode took 1 of the film's O in each cell, against 3 of its cations in a plane.", "Bader_charge_of_the_electrode's_nearer_half_e_per_nm2": 3.8, "outermost_non-metals'_mean_Bader_charges_e": {"O": -1.2}, "search": "PET-MAD relaxed 192 structures, and DFT tried 3. In J/m² over the chosen one they had 0.00, 0.21, 0.32 in r²SCAN+rVV10, roughly, and 0.00, 0.01, 0.12 on PET-MAD."}}, "r²SCAN+rVV10_structure": {"formula": "O24Zn24Mo20N16", "cell_A": [[0.0, 5.59, 0.0], [-4.841, 2.795, 0.0], [-1.349, -0.269, 35.189]], "atoms_x_y_z_A": "N -0.49 0.35 -7.13; N -0.49 3.16 -7.07; N -2.91 1.76 -7.03; N -2.91 4.55 -6.93; Mo -1.24 1.71 -5.62; Mo -3.78 6.02 -5.62; Mo -1.21 4.59 -5.61; Mo -3.81 3.10 -5.61; N -2.12 3.15 -4.24; N -4.50 4.55 -4.17; N -2.09 5.96 -4.14; N -4.54 7.35 -4.03; Mo -3.67 5.89 -2.78; Mo -1.24 1.85 -2.77; Mo -3.69 3.24 -2.76; Mo -1.44 4.46 -2.70; O -0.55 0.33 -1.48; O -0.50 3.17 -1.23; O -2.90 4.47 -1.13; Zn -2.19 2.68 -0.16; Zn -3.42 6.04 -0.03; Zn -4.70 8.14 0.18; O -1.82 2.88 1.81; O -3.46 5.62 1.89; O -0.26 5.67 2.01; Zn -1.89 6.63 2.55; Zn -3.41 3.79 2.57; Zn -0.24 3.75 2.59; O -1.85 6.60 4.52; O -3.44 3.79 4.53; O -0.23 3.78 4.54; Zn -0.23 5.66 5.15; Zn -3.45 5.65 5.17; Zn -1.84 2.86 5.20; O -0.23 5.66 7.13; O -3.45 5.65 7.14; O -1.84 2.86 7.16; Zn -3.46 3.79 7.77; Zn -0.22 3.80 7.77; Zn -1.84 6.58 7.78; O -1.84 6.58 9.75; O -3.45 3.80 9.75; O -0.21 3.79 9.75; Zn -1.83 2.86 10.34; Zn -0.22 5.66 10.36; Zn -3.45 5.66 10.41; O -1.83 2.87 12.32; O -0.22 5.66 12.34; O -3.45 5.66 12.41; Zn -1.80 6.62 12.96; Zn -3.44 3.76 12.96; Zn -0.25 3.81 12.96; O -1.82 6.62 14.96; O -3.43 3.78 14.96; O -0.24 3.80 14.96; Zn -3.44 5.66 15.23; Zn -0.22 5.66 15.62; Zn -1.83 2.87 15.69; O -0.22 5.67 17.55; O -1.84 2.87 17.62; Zn -1.01 1.46 18.74; Zn -3.48 2.89 18.74; Zn -1.01 4.30 18.75; O -3.46 5.68 19.45; Mo -2.70 4.36 20.96; Mo -2.70 6.99 20.97; Mo -0.13 2.88 20.98; Mo -0.23 5.69 21.00; N -1.83 2.89 22.27; N -1.86 5.67 22.38; N -4.24 7.07 22.40; N -4.25 4.29 22.43; Mo -2.57 4.25 23.83; Mo -2.59 1.53 23.84; Mo -0.29 2.93 23.84; Mo -0.30 5.63 23.86; N -3.47 2.89 25.21; N -3.44 5.68 25.21; N -1.03 1.49 25.28; N -1.03 4.27 25.36; Mo -2.74 4.25 26.70; Mo -0.15 2.82 26.70; Mo -2.70 7.11 26.71; Mo -0.15 0.15 26.71"}}, "notes_on_the_results": {"doubts": ["In this stack, the bottom face reacted in the search and isn't abrupt, as the electrode took 3 of the film's O in each cell, against 3 of its cations in a plane.", "In this stack, the top face reacted in the search and isn't abrupt, as the electrode took 1 of the film's O in each cell, against 3 of its cations in a plane.", "In this stack, in r²SCAN+rVV10 a band edge at a face is within 0.3 eV of the Fermi level or past it, so carriers may spill into the film and screen it more than they would with the true gap."]}, "run_times": ["r²SCAN+rVV10 relaxation of the film's bulk crystal in VASP (4 atoms): 208 s on 32 vCPUs (AMD EPYC).", "r²SCAN+rVV10, PBEsol, LDA, RPBE, TASK band edges of the film's bulk crystal in VASP (4 atoms): 60 s on 32 vCPUs (AMD EPYC).", "HSE06 band edges of the film's bulk crystal in VASP (4 atoms): 144 s on 32 vCPUs (AMD EPYC).", "r²SCAN+rVV10 Berry phases and PBEsol optical permittivity of the film's bulk crystal in VASP (4 atoms): 251 s on 32 vCPUs (AMD EPYC).", "r²SCAN+rVV10 relaxation of an electrode's bulk crystal in VASP (4 atoms): 337 s on 16 vCPUs (Intel Xeon).", "search for an interface's structure with the learned potential PET-MAD, 2 runs (60 atoms): 290 to 359 s each on 32 vCPUs (AMD EPYC, Intel Xeon).", "first relaxation of a capacitor with the learned potential PET-MAD, 7 runs (72 to 84 atoms): 13 to 29 s each on 8 vCPUs (AMD EPYC, Intel Xeon).", "r²SCAN+rVV10 relaxation of a capacitor in VASP, with steps from PET-MAD, 8 runs (72 to 84 atoms): 1,099 to 4,072 s each on 32 vCPUs (AMD EPYC).", "r²SCAN+rVV10 single point of a capacitor in VASP, with Bader charges by critic2 (84 atoms): 835 s on 32 vCPUs (AMD EPYC).", "PBEsol, LDA, RPBE single points of a capacitor in VASP (84 atoms): 760 s on 32 vCPUs (Intel Xeon).", "PBEsol single point of a capacitor in VASP (84 atoms): 605 s on 32 vCPUs (AMD EPYC).", "r²SCAN+rVV10 single point of a capacitor with spin in VASP (84 atoms): 1,915 s on 32 vCPUs (AMD EPYC).", "r²SCAN+rVV10 band edges and Berry phase of a crystal that repeats the film's middle in VASP (4 atoms): 36 s on 32 vCPUs (Intel Xeon)."]}